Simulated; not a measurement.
{"formula": "Ta2AuZn", "space_group": "P4mm", "property": "electric field gradients and quadrupole couplings", "method": {"name": "r²SCAN", "program": "dft", "known_error": "These runs use's own PAW data, which differ from the ground state's."}, "notes": ["The gradients are for atoms at rest. Vzz is the tensor's principal value of largest size. A coupling is the size of eQVzz/h, for the isotope's tabulated quadrupole moment Q (Stone, IAEA, INDC(NDS)-0833, 2021). A site's number counts its element's sites in the structure's order.", "Spin–orbit coupling is left out, which can move the gradients at and beside Ta and Au. In our tests it moved some heavy elements' by next to nothing, and Bi's in Bi₂Se₃ by over half."], "caution": "Some of these results are doubtful; see the notes after them.", "values": {"sites": {"Ta1": {"Vzz_1e21_V_per_m2": 5.1, "asymmetry": 0.0, "isotope": "181Ta", "quadrupole_coupling_size_MHz": 391, "highest_NQR_line_MHz": 83.8}, "Ta2": {"Vzz_1e21_V_per_m2": -1.96, "asymmetry": 0.0, "isotope": "181Ta", "quadrupole_coupling_size_MHz": 150, "highest_NQR_line_MHz": 32.2}, "Au": {"Vzz_1e21_V_per_m2": -6.69, "asymmetry": 0.0, "Vzz_axis": "along c", "isotope": "197Au", "quadrupole_coupling_size_MHz": 88.5, "highest_NQR_line_MHz": 44.3}, "Zn": {"Vzz_1e21_V_per_m2": -2.55, "asymmetry": 0.0, "isotope": "67Zn", "quadrupole_coupling_size_MHz": 7.52, "highest_NQR_line_MHz": 2.26}}}, "structure": {"cell": {"a": 2.828, "c": 8.364}, "sites": [["Ta", "1a", 0, 0, 0], ["Ta", "1b", 0.5, 0.5, 0.2736], ["Au", "1a", 0, 0, 0.5279], ["Zn", "1b", 0.5, 0.5, 0.7581]], "relaxed_in": "r²SCAN", "starting_structure": "a calculated one from the Alexandria database"}, "ground_state": {"method": "r²SCAN", "program": "dft", "energy_above_hull_meV_per_atom": 83, "magnetic_order": "none"}, "notes_on_the_results": {"notes": ["By Löwdin's projections in the DFT code, Au's d orbitals hold 9.64 electrons, and dxy + dx²−y² − (dxz + dyz)/2 − dz² is +0.02, with z along the axis of Vzz. These counts move charge from anions to cations, so they compare only between sites with like neighbours, and to about 0.03 electron. A positive imbalance makes Vzz more positive, but uneven p orbitals, which aren't counted, often outweigh it.", "The gradient at Au is less sure than the known error says. Those of linear gold(I) were 11 to 38% too small, and those of square-planar gold(III) up to 1.9 mm/s off, most of all where the measured one is near zero.", "At Ta1, Ta2 and Zn, a coarser mesh of k-points may change the gradient by up to a quarter, or by 0.04 × 10²¹ V/m² where it is small."]}, "run_times": {"this_property": ["r²SCAN single point with electric field gradients (4 atoms, 15,138 k-points): 1.9 min on 4 vCPUs (Intel Xeon).", "r²SCAN single point with electric field gradients on a coarser k-mesh as a check (4 atoms, 6,174 k-points): 2.2 min on 4 vCPUs (Intel Xeon).", "r²SCAN single point (4 atoms, 3,240 k-points): 44 s on 4 vCPUs (Intel Xeon).", "Together these used 19 vCPU-minutes."]}}